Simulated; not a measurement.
{"formula": "Y2CoF8", "space_group": "C2/m", "property": "surface energy and band edges", "of": {"face": "(0 0 1)", "terminations": ["F, with 2 F at 0.27 Å beneath it as cut", "F (out of 3 F), with Co at 1.07 Å beneath it as cut"]}, "method": {"name": "r²SCAN+U (U = 2.3 eV on Co) on a slab, with HSE06 for the band edges that are marked so", "program": "dft", "known_error": "Magnets with a gap are untested, and on ten faces of other crystals ionisation energies were on average 0.8 eV too low in r²SCAN and 0.4 eV off in HSE06, and up to 1.7 and 1.1 too low. No slab in those tests had a U."}, "notes": ["The slab was started in the crystal's magnetic order, and no other was tried at the face.", "The band edges are the crystal's own, and leave out the face's states in the gap, which either side may hold.", "The moments are sizes, for each element's outermost atoms, however deep those lie. Each is within a sphere whose radius is about 0.4 of its atom's shortest bond, so a change in that bond at the face changes the value by that alone.", "The cut isn't flat, but goes round some atoms.", "The cut breaks 9.0 Y–F (2.11 to 2.54 Å) and 6.0 Co–F (2.06 Å) bonds per nm², for the two new faces together.", "The slab's two sides differ, so its energy and stress are their means, and any pair of numbers is in the order of the terminations.", "The slab is bare and stoichiometric. A learned potential (PET-OMat) chose its cut and starting positions, from which r²SCAN+U relaxed it, with its middle held. A reconstruction may have been missed.", "The remaining notes are on the crystal's structure and ground state.", "In our tests on five chlorides and bromides, the gap in r²SCAN with a U was up to 1.5 eV too narrow. We have tested no fluoride, whose gap may be several eV too narrow.", "r²SCAN+U can choose the wrong magnetic order, or give one to a crystal that really has none."], "caution": "Some of these results are doubtful; see the notes after them.", "values": {"mean_surface_energy_J_per_m2": 0.73, "ionisation_energy_eV": [7.02, 8.82], "electron_affinity_eV": [3.19, 4.98], "ionisation_energy_hse06_eV": [7.55, 9.35], "electron_affinity_hse06_eV": [2.54, 4.34], "filled_surface_states_above_valence_top_eV": 0.96, "empty_surface_states_below_conduction_bottom_eV": 0.11, "mean_tensile_surface_stress_averaged_over_directions_N_per_m": 0.7, "outer_atoms_move_out_from_slab_middle_A": [{"F": -0.14}, {"F": 0.32}], "moment_within_spheres_of_topmost_atoms_μB": [{"Co": 2.61}, {"Co": 2.43}], "their_moment_within_spheres_in_the_crystal_μB": [{"Co": 2.6}, {"Co": 2.6}]}, "structure": {"cell": {"a": 9.498, "b": 7.041, "c": 4.569, "beta": 108.36}, "sites": [["Y", "4i", 0.3248, 0, 0.6161], ["Co", "2a", 0, 0, 0], ["F", "4i", 0.1326, 0, 0.7529], ["F", "4i", 0.4213, 0, 0.2024], ["F", "8j", 0.1504, 0.1927, 0.2656]], "relaxed_in": "r²SCAN+U (U = 2.3 eV on Co)", "starting_structure": "a calculated one from the Alexandria database", "slab": {"atoms": 55, "thickness_A": 21.7, "surface_cell": {"a": 5.91, "b": 5.91, "gamma": 106.9}}}, "ground_state": {"method": "r²SCAN+U", "program": "dft", "energy_above_hull_meV_per_atom": 52, "magnetic_order": "ferromagnetic", "kind_of_order_is_decided_in_this_method": false}, "notes_on_the_results": {"notes": ["Relaxing moves F atoms by up to 2.3 Å, so the values are of a face that has rearranged, and may no longer end as it was cut.", "In HSE06 the crystal and the slab may have their open shells in different states, so its band edges are less sure.", "In the slab's middle, the orbitals that have a U started from the crystal's own filling. Near its faces they went on from a thinner slab's, which had started from that too. The free atoms were slightly shaken. Some or all of the outer Co ions ended in another filling than the crystal's. The outer ions' other fillings weren't searched, and one may lie lower.", "Another cut of this face gives 0.64 J/m².", "The remaining notes are on the crystal's structure and ground state.", "The magnetic order is undecided, since the lowest states are too close to rank with confidence.", "The gap depends on the order: in r²SCAN+U and on the same k-points, another state, with opposed spins and no net moment, has a gap that is 0.06 eV wider."]}, "run_times": {"this_property": ["The learned potential PET-OMat, first guess at the structure, which DFT may not use (11 atoms): 8 s on 4 vCPUs (Intel Xeon).", "The learned potential PET-OMat, screening and relaxations of candidate slabs, 3 runs (at most 96 atoms): from 64 s (1 face) to 8.5 min (14 faces) on 16 vCPUs, summing to 11 min.", "r²SCAN+U relaxation in a fixed cell, 12 runs (spin-polarised): from 21 s (11 atoms, 96 k-points, 5 steps) to 8.8 min (110 atoms, 6 k-points, cell with vacuum, 7 steps) on 16 vCPUs, summing to 30 min.", "r²SCAN+U single point, 3 runs (11 atoms, spin-polarised): from 15 s (96 k-points) to 40 s (112 k-points) on 4 vCPUs, summing to 72 s.", "r²SCAN+U single point, 14 runs (spin-polarised): from 11 s (33 atoms, 6 k-points, cell with vacuum) to 3.6 min (55 atoms, 16 k-points, cell with vacuum) on 16 vCPUs, summing to 16 min.", "r²SCAN+U single point with band energies, 4 runs (spin-polarised, cell with vacuum): from 2.2 min (55 atoms, 16 k-points, bands at 29 k-points) to 7.5 min (110 atoms, 8 k-points, bands at 22 k-points) on 16 vCPUs (AMD EPYC), summing to 15 min.", "r²SCAN+U single point with band energies, 2 runs (11 atoms, bands at 1 k-point, spin-polarised): 9 s (60 k-points) and 16 s (36 k-points) on 4 vCPUs (Intel Xeon).", "HSE06 single point with band energies (11 atoms, 36 k-points, bands at 2 k-points, spin-polarised): 17 s on 16 vCPUs (AMD EPYC).", "HSE06 single point, 3 runs (spin-polarised, cell with vacuum): from 42 min (33 atoms, 9 k-points) to 55 min (44 atoms, 6 k-points) on 16 vCPUs (AMD EPYC), summing to 2.4 h.", "HSE06 single point (66 atoms, 6 k-points, spin-polarised, cell with vacuum): 3.2 h on 32 vCPUs (Intel Xeon).", "Together these used 160 vCPU-hours.", "These runs were for 4 cuts of its faces together."]}}